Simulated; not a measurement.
{"reaction": "Sc(OiPr)3 + NH3 → Sc(NH2)(OiPr)2 + iPrOH", "what": "Exchange of OiPr in triisopropoxoscandium with NH3, in the gas", "ligands": {"OiPr": "isopropoxo", "NH2": "amido"}, "about": "Each species is calculated as one uncharged molecule in vacuum, in its lowest form found, whatever its form in a real solid, liquid or vapour. Molecules are chosen to fill series, and some have never been made.", "series": ["Exchange of OiPr in M(OiPr)3 with NH3, in the gas", "Exchange of X in ScX3 with NH3, in the gas"], "method": {"program": "The DFT code, in Gaussian basis sets, with all electrons and scalar relativity (X2C).", "structures": "Shapes, conformers and spins were searched with the learned potential OrbMol-v2. The lowest few of each spin were then relaxed in PBE0-D3(BJ), which also gave the harmonic vibrations. That used x2c-TZVPPall on C and H, and the energies' basis on other atoms.", "energies": "Single points on those structures, each with a search for lower electronic states, in x2c-TZVPPall (quadruple zeta from K on) with added diffuse functions, and with no counterpoise correction. Open shells are unrestricted, and so is a singlet where that lowers it. Each species has the spin that is lowest in ωB97M-V, which is the main method. ωB97M(2) is a double hybrid.", "CCSD(T)": "On restricted Hartree–Fock orbitals, in x2c-TZVPPall, plus MP2's change on going to x2c-QZVPPall with added diffuse functions. Hf to Hg instead have cc-pwCVTZ-PP and cc-pwCVQZ-PP, with core potentials. The valence is correlated, with any shells just under it, and the rest is frozen. It isn't extrapolated to a complete basis.", "thermal_terms": "An ideal gas at 1 bar, of rigid rotors with PBE0-D3(BJ)'s unscaled harmonic vibrations. The entropy of modes under about 100 cm⁻¹ is damped by Grimme's formula. Only one conformer counts, so entropies and free energies of floppy molecules are rough. All the methods share these terms, and the spin–orbit shift.", "charges_and_bond_orders": "Intrinsic charges and spin populations come from the DFT code's own form of intrinsic atomic orbitals, and bond orders are Wiberg–Mayer indices in similar orbitals.", "spin_orbit_coupling": "Only degenerate radicals' first-order lowering is counted, from their PBE0 orbitals, or for a free atom from the DFT code's built-in PBE atom."}, "check_against_measurements": "This reaction counts as unchecked, as the check had too few cases like it. On 30 measured exchange enthalpies (nearly all the mean, per ligand, of replacing all of a centre's halides, methyls or hydrides with HF or water), ωB97M-V is off by a mean of 5 kJ/mol (11%), and passes the marks that were set beforehand.", "check_of_the_search": "Of 139 random reactions that were searched again, with 2.5 times the effort and other random starts, 0 of 263 species and 2 of 32 saddles came out over 4 kJ/mol lower. The largest fall in a barrier was 41 kJ/mol (13%). The reaction enthalpies moved by a mean of 0.1 kJ/mol (0.04%). That leaves out 1 whose repeat hadn't ended.", "products_less_reactants": {"enthalpy_at_298_K_kJ_per_mol": {"ωB97M-V": 73.0, "PBE0-D3(BJ)": 73.7, "r²SCAN-D4": 76.3, "ωB97M(2)": 77.8, "CCSD(T)": 78.9}, "agreement": "The 5 values agree on its sign. They span 6 kJ/mol, or 8% of ωB97M-V's.", "its_parts_kJ_per_mol": {"ωB97M-V electronic energy": 75.0, "spin–orbit shift": 0.0, "PBE0-D3(BJ) zero-point energy": 1.6, "heating to 298 K": -3.6}, "PBE0-D3(BJ)_entropy_at_298_K_J_per_mol_K": 24, "ωB97M-V_Gibbs_energy_at_1_bar_kJ_per_mol": {"298 K": 66, "500 K": 58, "700 K": 50}, "D3(BJ)_dispersion's_part_of_PBE0's_value_kJ_per_mol": 3.7}, "barrier": {"path": "One step, in the reactant's spin, in which one molecule of the co-reactant binds to the centre, and passes a hydrogen to the leaving ligand's donor atom. No other mechanism was searched, and one may be faster. Any complex of the two reactants isn't calculated here. Where a Lewis acid meets a base such as NH3 or H2O, the barrier from their complex can be higher by 100 kJ/mol or more.", "search": "It's the lowest found in 48 tries with the learned potential OrbMol-v2, refined in PBE0-D3(BJ). Only the potential's own saddle, which lies close by, was followed downhill to both sides.", "check_against_measurements": "This kind of step is unchecked, as the check had no such case. A check on 9 measured activation energies (of β-hydride elimination from alkyls of B, Al and Ga, and of the decay of SiH4, Si2H6 and GeH4) missed its marks, as only 5 gave a saddle in PBE0. With ωB97M-V added for such saddles, 9 of the same cases give one, and ωB97M-V is off by a mean of 10 kJ/mol (6.3%), and most on Si2H6, whose saddle lies under its products. Its changes between like molecules are 83% off, and too few are clear for a verdict.", "notes": ["The saddle lies below the separate reactants, which first bind to each other.", "In enthalpy the saddle lies below the separate products, so parting those takes more than this barrier."], "from_the_separate_reactants_to_the_saddle_without_tunnelling": {"enthalpy_at_298_K_kJ_per_mol": {"ωB97M-V": -30.5, "PBE0-D3(BJ)": -36.8, "r²SCAN-D4": -34.9, "ωB97M(2)": -29.4, "CCSD(T)": -36.0}, "agreement": "The 5 values agree on its sign. They span 7 kJ/mol, or 24% of ωB97M-V's.", "its_parts_kJ_per_mol": {"ωB97M-V electronic energy": -23.5, "spin–orbit shift": 0.0, "PBE0-D3(BJ) zero-point energy": -1.4, "heating to 298 K": -5.6}, "PBE0-D3(BJ)_entropy_at_298_K_J_per_mol_K": -187, "ωB97M-V_Gibbs_energy_at_1_bar_kJ_per_mol": {"298 K": 25, "500 K": 63, "700 K": 101}, "D3(BJ)_dispersion's_part_of_PBE0's_value_kJ_per_mol": -17.2}, "saddle_in_PBE0-D3(BJ)": {"imaginary_wavenumber_cm⁻¹": 651, "breaking": [{"bond": "N–H", "length_Å": 1.457, "order": 0.34}, {"bond": "Sc–O", "length_Å": 2.131, "order": 0.38}], "forming": [{"bond": "O–H", "length_Å": 1.117, "order": 0.49}, {"bond": "Sc–N", "length_Å": 2.147, "order": 0.54}], "moving_hydrogen's_intrinsic_charge_e": 0.34, "centre's_intrinsic_charge_e": 1.38, "atoms_Å": "Sc 0.000 0.000 0.000; C -3.475 -1.437 0.784; C -3.217 -0.252 -0.131; C -3.678 -0.532 -1.551; O -1.866 0.081 -0.125; H -2.934 -2.314 0.420; H -3.130 -1.219 1.796; H -4.539 -1.680 0.826; H -3.786 0.609 0.251; H -3.484 0.328 -2.193; H -4.748 -0.751 -1.583; H -3.139 -1.393 -1.956; C 0.300 -3.322 2.116; C 1.065 -2.929 0.864; C 0.736 -3.844 -0.304; O 0.793 -1.608 0.527; H 0.537 -4.344 2.420; H -0.776 -3.256 1.932; H 0.548 -2.650 2.939; H 2.142 -3.017 1.076; H -0.333 -3.791 -0.529; H 0.989 -4.882 -0.077; H 1.291 -3.540 -1.193; C -0.097 0.450 -3.725; C 0.459 1.559 -2.859; C -0.570 2.641 -2.586; O 0.925 0.987 -1.646; H 0.653 -0.327 -3.881; H -0.972 0.001 -3.248; H -0.403 0.835 -4.699; H 1.324 2.006 -3.364; H -0.912 3.089 -3.521; H -1.433 2.218 -2.067; H -0.148 3.434 -1.966; N 0.928 1.818 0.665; H 1.089 1.667 -0.776; H 0.387 2.626 0.943; H 1.789 1.842 1.195"}}, "rates": {"method": "Transition-state theory for this one path, with no tunnelling or recrossing, for a free precursor molecule in 100 Pa of the co-reactant. It's capped where the step or its reverse would outrun the collisions of hard spheres 5 Å across. Where the two bind by over about 90 kJ/mol, most of the precursor can be held as their complex, and reacts more slowly than this. It's the forward rate alone, in the high-pressure limit, so a small molecule at a reactor's pressure can be far slower, and a surface far faster. The rates aren't checked against measurements, and an error of 10 kJ/mol changes one 8-fold at 300 °C. The methods share their entropies, whose error can be tenfold too, and isn't in the spread.", "200 °C": {"log10_of_the_rate_per_s": {"ωB97M-V": 0.2, "PBE0-D3(BJ)": 0.1, "r²SCAN-D4": -0.1, "ωB97M(2)": -0.3, "CCSD(T)": -0.4}, "spread_across_methods_in_powers_of_ten": 0.6, "in_ωB97M-V": {"set_by": "the products' parting", "ΔH_kJ_per_mol": 73, "log10_of_the_prefactor_of_exp(−ΔH/RT)_per_s": 8.3}}, "300 °C": {"log10_of_the_rate_per_s": {"ωB97M-V": 1.7, "PBE0-D3(BJ)": 1.6, "r²SCAN-D4": 1.4, "ωB97M(2)": 1.3, "CCSD(T)": 1.2}, "spread_across_methods_in_powers_of_ten": 0.5, "in_ωB97M-V": {"set_by": "the products' parting", "ΔH_kJ_per_mol": 74, "log10_of_the_prefactor_of_exp(−ΔH/RT)_per_s": 8.4}}, "400 °C": {"log10_of_the_rate_per_s": {"ωB97M-V": 2.7, "PBE0-D3(BJ)": 2.7, "r²SCAN-D4": 2.5, "ωB97M(2)": 2.4, "CCSD(T)": 2.3}, "spread_across_methods_in_powers_of_ten": 0.4, "in_ωB97M-V": {"set_by": "the saddle", "ΔH_kJ_per_mol": -28, "log10_of_the_prefactor_of_exp(−ΔH/RT)_per_s": 0.5}}}, "species": [{"species": "Sc(OiPr)3", "name": "triisopropoxoscandium", "formula": "C9H21O3Sc", "spin": "singlet", "starts_relaxed": {"by the learned potential": 48, "by DFT, until clearly higher": 2}, "in_PBE0-D3(BJ)": {"bonds_to_the_centre": [{"ligand": "OiPr", "count": 3, "distances_Å": {"Sc–O": 1.87}, "bond_order": 0.9, "relaxed_force_constant_N_per_m": 340, "ligand's_intrinsic_charge_e": -0.47}], "angles_degrees": {"O–Sc–O": [119, 120, 121]}, "centre's_charge_e": {"intrinsic": 1.41, "Bader": 2.1}, "dipole_moment_D": 0.18, "highest_filled_level_eV": -7.13, "orbital_gap_eV": 5.83, "zero_point_energy_kJ_per_mol": 769.5, "entropy_at_298_K_J_per_mol_K": 619, "strongest_harmonic_infrared_bands_[cm⁻¹,km/mol]": [[595, 296], [1050, 462], [1209, 1289], [2978, 171], [3126, 231]], "atoms_Å": "Sc 0.000 0.000 0.000; C -3.253 1.506 1.886; C -3.020 0.167 1.208; C -3.168 -0.991 2.180; O -1.758 0.144 0.621; H -2.532 1.646 2.696; H -3.131 2.320 1.171; H -4.258 1.563 2.309; H -3.771 0.050 0.414; H -2.995 -1.940 1.671; H -4.168 -1.011 2.620; H -2.437 -0.898 2.987; C 1.083 -2.852 2.544; C 1.785 -2.411 1.271; C 1.912 -3.551 0.276; O 1.103 -1.346 0.689; H 1.625 -3.663 3.033; H 0.073 -3.199 2.313; H 1.004 -2.019 3.244; H 2.798 -2.071 1.533; H 0.920 -3.924 0.006; H 2.486 -4.379 0.697; H 2.411 -3.210 -0.632; C 1.025 1.473 -3.623; C 1.015 2.129 -2.253; C 0.081 3.326 -2.212; O 0.652 1.200 -1.283; H 1.698 0.613 -3.628; H 0.020 1.127 -3.879; H 1.354 2.174 -4.393; H 2.035 2.478 -2.034; H 0.378 4.083 -2.942; H -0.941 3.011 -2.435; H 0.089 3.783 -1.221"}}, {"species": "NH3", "name": "ammonia", "formula": "H3N", "smiles": "N", "spin": "singlet"}, {"species": "Sc(NH2)(OiPr)2", "name": "amidodiisopropoxoscandium", "formula": "C6H16NO2Sc", "spin": "singlet", "starts_relaxed": {"by the learned potential": 40, "by DFT, until clearly higher": 3}, "in_PBE0-D3(BJ)": {"bonds_to_the_centre": [{"ligand": "NH2", "count": 1, "distances_Å": {"Sc–N": 1.996}, "bond_order": 0.94, "relaxed_force_constant_N_per_m": 266, "ligand's_intrinsic_charge_e": -0.47}, {"ligand": "OiPr", "count": 2, "distances_Å": {"Sc–O": 1.872}, "bond_order": 0.9, "relaxed_force_constant_N_per_m": 335, "ligand's_intrinsic_charge_e": -0.47}], "angles_degrees": {"N–Sc–O": [117], "O–Sc–O": [126]}, "centre's_charge_e": {"intrinsic": 1.4, "Bader": 2.07}, "dipole_moment_D": 0.51, "highest_filled_level_eV": -6.71, "orbital_gap_eV": 5.49, "zero_point_energy_kJ_per_mol": 577.8, "entropy_at_298_K_J_per_mol_K": 532, "strongest_harmonic_infrared_bands_[cm⁻¹,km/mol]": [[505, 172], [645, 247], [1049, 261], [1207, 537], [1238, 254]], "atoms_Å": "Sc 0.000 0.000 0.000; N -0.159 -1.266 -1.534; H -0.324 -2.263 -1.477; H -0.089 -1.034 -2.516; C 1.974 3.466 0.038; C 0.582 3.164 -0.490; C -0.483 3.950 0.255; O 0.323 1.799 -0.403; H 2.214 4.527 -0.068; H 2.722 2.889 -0.507; H 2.038 3.203 1.097; H 0.546 3.456 -1.550; H -0.318 5.025 0.160; H -1.474 3.719 -0.139; H -0.465 3.691 1.317; C -0.879 0.049 3.871; C -0.218 -1.060 3.070; C 1.177 -1.369 3.586; O -0.162 -0.716 1.722; H -1.879 0.255 3.485; H -0.967 -0.225 4.924; H -0.288 0.966 3.801; H -0.830 -1.968 3.169; H 1.148 -1.692 4.629; H 1.635 -2.161 2.993; H 1.807 -0.478 3.519"}}, {"species": "iPrOH", "name": "isopropanol", "formula": "C3H8O", "smiles": "CC(C)O", "spin": "singlet"}], "run_times": ["search over shapes, conformers and spins, with the learned potential OrbMol-v2, 4 runs (4 to 34 atoms): 11 to 269 s each on 4 vCPUs (AMD EPYC).", "PBE0-D3(BJ) relaxations and vibrations, in the DFT code, 2 runs (26 to 34 atoms): 271 to 480 s each on 16 vCPUs (AMD EPYC).", "single points in four functionals, with PBE0's charges and bond orders, in the DFT code, 3 runs (26 to 38 atoms): 113 to 288 s each on 16 vCPUs (AMD EPYC, Intel Xeon).", "PBE0-D3(BJ) relaxations and vibrations, in the DFT code, 2 runs (4 to 12 atoms): 7 to 21 s each on 4 vCPUs (AMD EPYC).", "single points in four functionals, with PBE0's charges and bond orders, in the DFT code, 2 runs (4 to 12 atoms): 15 to 40 s each on 4 vCPUs (AMD EPYC).", "CCSD(T) in a triple-zeta basis, and MP2 in a quadruple-zeta one, in the DFT code (34 atoms): 61 s on one H100.", "CCSD(T) in a triple-zeta basis, and MP2 in a quadruple-zeta one, in the DFT code (4 atoms): 3 s on 4 vCPUs (AMD EPYC).", "CCSD(T) in a triple-zeta basis, and MP2 in a quadruple-zeta one, in the DFT code, 2 runs (26 to 38 atoms): 32 to 81 s each on one H200.", "CCSD(T) in a triple-zeta basis, and MP2 in a quadruple-zeta one, in the DFT code (12 atoms): 17 s on 8 vCPUs (AMD EPYC).", "search for the saddle point, with the learned potential OrbMol-v2 (38 atoms): 1,860 s on 4 vCPUs (AMD EPYC).", "PBE0-D3(BJ) saddle search and vibrations, in the DFT code (38 atoms): 342 s on 16 vCPUs (AMD EPYC)."]}